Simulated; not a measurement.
{"formula": "V2Ni2Ga", "space_group": "Cmmm", "property": "magnetic moments under pressure", "method": {"name": "r²SCAN, from cells of slightly less and more volume with the shape and atoms relaxed, at 0 K", "program": "dft", "known_error": "In our tests of r²SCAN on three strongly magnetic metals, the net moment's fall with pressure was within 12% of the measured one in two of them, but three times too small in YFe₂, and in 29 crystals whose d ln m/d ln V was 1 or more, another meta-GGA found no magnetic order in half, and typically differed by a factor of two in the rest."}, "caution": "The crystal's structure or ground state is in some doubt; see the notes after the results.", "structure": {"cell": {"a": 4.011, "b": 12.052, "c": 2.545}, "sites": [["V", "4i", 0, 0.1174, 0], ["Ni", "4j", 0, 0.302, 0.5], ["Ga", "2c", 0.5, 0, 0.5]], "relaxed_in": "r²SCAN", "starting_structure": "a calculated one from the Alexandria database"}, "values": {"log_moment_slope_with_log_volume": 5.53, "hydrostatic_bulk_modulus_GPa": 166}, "ground_state": {"method": "r²SCAN", "program": "dft", "energy_above_hull_meV_per_atom": 54, "magnetic_order": "antiferromagnetic"}, "notes_on_the_results": {"notes": ["With 2% less and more volume (steps of 0.02 in ln V), and the shape and atoms relaxed, in the same magnetic order, the pressure changes by +3.50 and −3.13 GPa, which is a bulk modulus of 166 GPa. Each 1% of volume changes a by 0.28%, b by 0.31% and c by 0.42%.", "The integral of the spin density's size, which is 0.44 μB per atom, changes by −11.01% when squeezed and by +11.11% when stretched, so d ln m/d ln V is 5.53.", "The remaining notes are on the crystal's structure and ground state.", "Only some starts reach its moments, and DFT often gives such a metal moments that the real one lacks, so this one's may not be real."]}, "run_times": {"this_property": ["r²SCAN relaxation in a fixed cell, 9 runs (10 atoms, 672 k-points, spin-polarised): from 29 s (2 steps) to 2.1 min (3 steps) on 16 vCPUs, summing to 13 min."]}}